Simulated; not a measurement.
{"formula": "BaMgZnIn2", "space_group": "I-4m2", "property": "electric field gradients and quadrupole couplings", "method": {"name": "r²SCAN", "program": "dft", "known_error": "In our tests on 74 crystals, 83 quadrupole couplings of various elements lay typically 10% from the measured ones, and within 25% four times in five, though small ones can be far off."}, "notes": ["The gradients are for atoms at rest. Vzz is the tensor's principal value of largest size. A coupling is the size of eQVzz/h, for the isotope's tabulated quadrupole moment Q (Stone, IAEA, INDC(NDS)-0833, 2021).", "Spin–orbit coupling is left out, which can move the gradients at and beside In. In our tests it moved some heavy elements' by next to nothing, and Bi's in Bi₂Se₃ by over half."], "caution": "Some of these results are doubtful; see the notes after them.", "values": {"sites": {"Ba": {"Vzz_1e21_V_per_m2": 4.77, "asymmetry": 0.0, "isotope": "137Ba", "quadrupole_coupling_size_MHz": 27.2, "highest_NQR_line_MHz": 13.6}, "Mg": {"Vzz_1e21_V_per_m2": -0.74, "asymmetry": 0.0, "isotope": "25Mg", "quadrupole_coupling_size_MHz": 3.56, "highest_NQR_line_MHz": 1.07}, "Zn": {"Vzz_1e21_V_per_m2": -0.73, "asymmetry": 0.0, "isotope": "67Zn", "quadrupole_coupling_size_MHz": 2.17, "highest_NQR_line_MHz": 0.65}, "In": {"Vzz_1e21_V_per_m2": -4.12, "asymmetry": 0.69, "Vzz_axis": "at right angles to c", "isotope": "115In", "quadrupole_coupling_size_MHz": 76.9, "highest_NQR_line_MHz": 12.3}}}, "structure": {"cell": {"a": 4.788, "c": 12.102}, "sites": [["Ba", "2a", 0, 0, 0], ["Mg", "2c", 0, 0.5, 0.25], ["Zn", "2d", 0, 0.5, 0.75], ["In", "4e", 0, 0, 0.3795]], "relaxed_in": "r²SCAN", "starting_structure": "a calculated one from the Alexandria database"}, "ground_state": {"method": "r²SCAN", "program": "dft", "energy_above_hull_meV_per_atom": 68, "magnetic_order": "none"}, "notes_on_the_results": {"notes": ["By Löwdin's projections, In's p orbital along the axis of Vzz holds 1.00 electrons, and the two across it 0.91 each on average. These counts move charge from anions to cations, so they compare only between sites with like neighbours, and to about 0.03 electron. In our tests an imbalance of under 0.2 electron followed the gradient poorly.", "At Ba, Mg and Zn, a coarser mesh of k-points may change the gradient by up to a quarter, or by 0.04 × 10²¹ V/m² where it is small."]}, "run_times": {"this_property": ["r²SCAN single point with electric field gradients (5 atoms, 3,087 k-points): 18 s on 16 vCPUs (AMD EPYC).", "r²SCAN single point with electric field gradients (5 atoms, 1,600 k-points): 26 s on 4 vCPUs (AMD EPYC).", "r²SCAN single point (5 atoms, 800 k-points): 16 s on 4 vCPUs (AMD EPYC).", "Together these used 7.6 vCPU-minutes."]}}